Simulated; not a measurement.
{"subject": "A step of wet etching: the B–O bond of B(OH)₂–OSi(OH)₃, attacked in water by two HF, with 3 further water molecules", "context": "The cluster is a free molecule that stands for one site of borosilicate glass, with no lattice to hold it. The etchant is met in concentrated HF. Clusters and etchants are crossed systematically, so this needn't be a workable etch, and one step's rate isn't a film's etch rate.", "cluster_smiles": "O[Si](O)(O)[O:2][B:1](O)O", "etchant_smiles": "[FH:3].F", "numbered_atoms": "1 is the centre, 2 leaves it, and 3 or an atom like it attacks. Protons on N, O, S and halogens are free to move, so the names are of the starting forms.", "total_charge": 0, "method": {"search": "A learned potential (OrbMol-v2), with a correction for the solvent that we fitted to DFT, searched at random for the complexes, intermediates and saddles, with protons passing directly or by way of the other molecules. It kept only paths on which the named etchant breaks the named bond, though a water may bind the centre too, and which leave the cluster's other bonds whole. So an attack by another of the molecules, on another bond or on a capping group may be faster. Most of that search ran on a quicker network that we taught to copy the potential, which then refined the lowest. All structures are closed shells, so no path by way of radicals, or of the solid's own electrons and holes, was searched.", "structures_and_vibrations": "B3LYP-D4 in PySCF, in a C-PCM continuum of water with SMD's radii (but at least 2 Å for metals), then converged the lowest candidates, followed each saddle downhill to both its ends by relaxations in short steps, and gave the vibrations, by differences of its forces. Its basis is def2-SVP on H to F, and def2-TZVP on heavier atoms without the main groups' f functions, with diffuse functions on N, chalcogens and halogens. Every structure, vibration and energy here is from DFT or beyond. ", "energies": "Final energies are single points by PySCF, in the def2-TZVPD basis with density fitting, in SMD's continuum of water at 25 °C, with SMD18's radii for Br and I and at least 2 Å for each metal. Elements past Kr have def2's scalar-relativistic core potentials, and there is no other relativity, no spin–orbit coupling and no counterpoise correction. The second continuum is C-PCM, with 1.2 times the van der Waals radii (1.32 Å for H, and at least 2.4 Å for metals) and no surface tensions. The values in a vacuum are on the same structures. There most ions with two or more negative charges don't bind their last electrons, which only the basis holds in. CCSD(T) is a composite estimate of its basis limit in a vacuum, with ωB97M-V's solvation energy added: Hartree–Fock in quadruple zeta, MP2's correlation extrapolated from triple and quadruple zeta (both by PySCF), and Psi4's DLPNO-CCSD(T) less its local MP2 in triple zeta, with its normal cut-offs, but for a tight one on pairs and looser ones on triples. The bases are jun-cc-pV(n+d)Z for H, B to F and Al to Cl, cc-pwCVnZ for the d block, and aug-cc-pwCVnZ less its highest diffuse shell for the heavier p block, with core potentials from Cu on. The d block's outer cores and the heavier p block's d shells are correlated, and other cores are frozen. On 14 small reactions of ours, the local approximation was 0.014 eV (0.6% of their mean size) from canonical CCSD(T) on average, and at most 0.04 eV (3%), and bound every complex a little too weakly.", "charges_and_bond_orders": "Charges, Wiberg's bond orders (both in intrinsic atomic orbitals) and frontier levels are ωB97M-V's in SMD. Atoms are numbered by their lines in that point's own structure, and angles are in degrees.", "free_energies": "A free energy adds to each method's energy the zero-point and thermal terms of a rigid rotor and harmonic oscillator, with Grimme's free-rotor entropy for soft modes, at 1 mol/L. Each state is the lowest arrangement that was found for it, with no symmetry number or entropy of conformers, so values are for one bond. Changes of conformer and of hydrogen bonds, the moves of protons away from an intermediate's centre or within the reactants' and products' complexes, and a metal's uptake of water are all taken to be fast.", "barriers_and_rates": "The barrier is the largest rise in free energy along the path, from the separate reactants, their complex, or any intermediate that is reached before that rise's top. B3LYP-D4, with estimated thermal terms, judges which minima off the path are so reached. But where such a minimum seemed deep enough to raise the barrier, and its way in lay within about 30 kJ/mol of that top, ωB97M-V at 25 °C settles it for all methods. Every method's barrier is along the path that is lowest by ωB97M-V, which needn't be its own lowest. Rates are Eyring's, with no tunnelling or recrossing. The continuum is that of pure water at 25 °C at every temperature, which is a rough stand-in for a hot or concentrated bath, and its own entropy is counted in the energy. Bringing molecules together costs a gas's entropy here, so a barrier from the separate reactants probably grows too fast with temperature, by roughly 15 kJ/mol in 100 K, and these rates give no reliable activation energy."}, "known_errors": "These calculations missed their check against measurements, in every method. On 31 measured rates of molecules in water, ωB97M-V's barriers are 13 kJ/mol (17%) off on average, which is over a hundredfold in rate. It orders 49 of 53 clearly different pairs of molecules' rates rightly, but its differences are about as far off as the measured ones are large. Against 19 etch rates of Si, Ge and their compounds, each taken as one site's barrier, it's 27 kJ/mol (30%) off, and orders only 16 of 21 clear pairs rightly, so it doesn't predict selectivities. Its 22 activation energies are 30 kJ/mol (51%) too low on average. No molecule tested an oxidation, fluoride's attack on Si, or any bond of Si or Ge but Si–O, and nothing tested HfO₂, ZrO₂, a low-k film or any III–V compound but AlN. For four reactions of fluoroborates, ωB97M-V's barriers are 16 kJ/mol (17%) off on average. In our own tests, three new searches in place of the one, with an earlier and less thorough way of following them up, moved 102 barriers by 4 kJ/mol (6%) on average, 13 of them by over 10, and by at most 26. Converging and vibrating the structures again in a triple-zeta basis on every atom moved 21 smaller cases' barriers by 1.2 kJ/mol (1.4%) on average, and by at most 4. The forces leave out the grid's response. Adding it, on a finer grid, moved 34 structures' free energies by 0.3 kJ/mol on average (0.4% of a typical barrier), and by at most 3.", "separate_reactants": {"about": "The zero of every level is the cluster alone at 1 mol/L, and the etchant together with its waters at 1 mol/L, each in the continuum. That leaves out the coming together of HF and HF from a dilute bath, whose free energy is +4 kJ/mol by ωB97M-V at 1 mol/L, from three waters round each.", "cluster": {"centre": "B2", "centre's_charge": 0.99, "centre's_neighbours": [{"atoms": "B2–O4", "group": "O(Si), which leaves", "length_ang": 1.375, "bond_order": 0.94, "charge": -0.89, "hydrogen_bonds_accepted": 0}, {"atoms": "B2–O1", "group": "OH", "length_ang": 1.367, "bond_order": 1.01, "charge": -0.75, "hydrogen_bonds_accepted": 0, "angle_from_the_leaving_atom": 121}, {"atoms": "B2–O3", "group": "OH", "length_ang": 1.369, "bond_order": 1.0, "charge": -0.75, "hydrogen_bonds_accepted": 0, "angle_from_the_leaving_atom": 119}], "highest_filled_eV": -11.565, "lowest_empty_eV": 0.49}, "etchant_with_its_waters": {"molecules": "2 HF + 3 H₂O", "highest_filled_eV": -11.835}}, "mechanism": "associative: the centre takes a new group, and the bond breaks afterwards", "lowest_path_found": [{"point": "the reactants' complex", "molecules": "BSiH₅O₆ + HF₂⁻ + H₃O⁺ + 2 H₂O", "free_energy_at_25_C_kJ_per_mol": {"ωB97M-V": 23.0, "PBE0-D3(BJ)": 16.0, "r²SCAN-D4": 10.9, "LC-ωPBE-D3(BJ)": 23.6, "ωB97M-V in C-PCM": 29.5}, "energy_without_thermal_terms_by_ωB97M-V_kJ_per_mol": -41.9, "centre": "B6", "centre's_charge": 0.98, "centre's_neighbours": [{"atoms": "B6–O5", "group": "O(Si), which leaves", "length_ang": 1.374, "bond_order": 0.92, "charge": -0.88, "hydrogen_bonds_accepted": 0}, {"atoms": "B6–O7", "group": "OH", "length_ang": 1.371, "bond_order": 1.0, "charge": -0.75, "hydrogen_bonds_accepted": 0, "angle_from_the_leaving_atom": 118}, {"atoms": "B6–O8", "group": "OH", "length_ang": 1.362, "bond_order": 1.03, "charge": -0.76, "hydrogen_bonds_accepted": 0, "angle_from_the_leaving_atom": 121}]}, {"point": "saddle 1", "what": "Between the two ends of its descents, B6–F10 forms and H20 moves from F10 to F9.", "unstable_mode_per_cm": "310i", "that_mode_mostly_changes": ["B6–F10", "F10–H20", "F9–H20"], "free_energy_at_25_C_kJ_per_mol": {"ωB97M-V": 47.6, "PBE0-D3(BJ)": 47.3, "r²SCAN-D4": 38.5, "LC-ωPBE-D3(BJ)": 50.5, "ωB97M-V in C-PCM": 50.9}, "energy_without_thermal_terms_by_ωB97M-V_kJ_per_mol": -16.7, "centre": "B6", "centre's_charge": 0.94, "centre's_neighbours": [{"atoms": "B6–O5", "group": "O(Si), which leaves", "length_ang": 1.393, "bond_order": 0.88, "charge": -0.88, "hydrogen_bonds_accepted": 0}, {"atoms": "B6–O7", "group": "OH", "length_ang": 1.411, "bond_order": 0.87, "charge": -0.72, "hydrogen_bonds_accepted": 1, "angle_from_the_leaving_atom": 113}, {"atoms": "B6–O8", "group": "OH", "length_ang": 1.392, "bond_order": 0.95, "charge": -0.77, "hydrogen_bonds_accepted": 0, "angle_from_the_leaving_atom": 122}, {"atoms": "B6–F10", "group": "F", "length_ang": 1.871, "bond_order": 0.3, "charge": -0.53, "hydrogen_bonds_accepted": 1, "angle_from_the_leaving_atom": 100}], "other_changing_bonds": [{"atoms": "F9–H20", "length_ang": 1.114, "bond_order": 0.43}, {"atoms": "F10–H20", "length_ang": 1.173, "bond_order": 0.38}]}, {"point": "intermediate 1", "what": "an adduct", "molecules": "BSiH₅O₆F⁻ + HF + H₃O⁺ + 2 H₂O", "free_energy_at_25_C_kJ_per_mol": {"ωB97M-V": 13.8, "PBE0-D3(BJ)": 12.0, "r²SCAN-D4": 5.1, "LC-ωPBE-D3(BJ)": 14.1, "ωB97M-V in C-PCM": 14.3}, "energy_without_thermal_terms_by_ωB97M-V_kJ_per_mol": -56.2, "centre": "B6", "centre's_charge": 0.95, "centre's_neighbours": [{"atoms": "B6–O5", "group": "O(Si), which leaves", "length_ang": 1.438, "bond_order": 0.8, "charge": -0.9, "hydrogen_bonds_accepted": 0}, {"atoms": "B6–O7", "group": "OH", "length_ang": 1.492, "bond_order": 0.71, "charge": -0.7, "hydrogen_bonds_accepted": 1, "angle_from_the_leaving_atom": 108}, {"atoms": "B6–O8", "group": "OH", "length_ang": 1.466, "bond_order": 0.77, "charge": -0.74, "hydrogen_bonds_accepted": 1, "angle_from_the_leaving_atom": 108}, {"atoms": "B6–F9", "group": "F", "length_ang": 1.436, "bond_order": 0.7, "charge": -0.53, "hydrogen_bonds_accepted": 0, "angle_from_the_leaving_atom": 112}], "imaginary_modes_counted_as_real_per_cm": ["17i"]}, {"point": "saddle 2", "what": "Between the two ends of its descents, H25 moves from O13 to O7.", "unstable_mode_per_cm": "478i", "that_mode_mostly_changes": ["O7–H25", "O13–H25"], "free_energy_at_25_C_kJ_per_mol": {"ωB97M-V": 24.9, "PBE0-D3(BJ)": 25.7, "r²SCAN-D4": 18.6, "LC-ωPBE-D3(BJ)": 26.6, "ωB97M-V in C-PCM": 28.2}, "energy_without_thermal_terms_by_ωB97M-V_kJ_per_mol": -36.7, "centre": "B6", "centre's_charge": 0.95, "centre's_neighbours": [{"atoms": "B6–O5", "group": "O(Si), which leaves", "length_ang": 1.496, "bond_order": 0.69, "charge": -0.88, "hydrogen_bonds_accepted": 1}, {"atoms": "B6–O7", "group": "OH", "length_ang": 1.502, "bond_order": 0.68, "charge": -0.68, "hydrogen_bonds_accepted": 1, "angle_from_the_leaving_atom": 105}, {"atoms": "B6–O8", "group": "OH", "length_ang": 1.431, "bond_order": 0.86, "charge": -0.81, "hydrogen_bonds_accepted": 0, "angle_from_the_leaving_atom": 113}, {"atoms": "B6–F10", "group": "F", "length_ang": 1.418, "bond_order": 0.72, "charge": -0.52, "hydrogen_bonds_accepted": 0, "angle_from_the_leaving_atom": 107}], "other_changing_bonds": [{"atoms": "O7–H25", "length_ang": 1.228, "bond_order": 0.39}, {"atoms": "O13–H25", "length_ang": 1.185, "bond_order": 0.44}]}, {"point": "intermediate 2", "what": "an adduct", "molecules": "BSiH₆O₆F + HF + 3 H₂O", "free_energy_at_25_C_kJ_per_mol": {"ωB97M-V": 10.4, "PBE0-D3(BJ)": 9.6, "r²SCAN-D4": 2.8, "LC-ωPBE-D3(BJ)": 12.2, "ωB97M-V in C-PCM": 14.6}, "energy_without_thermal_terms_by_ωB97M-V_kJ_per_mol": -63.6, "centre": "B6", "centre's_charge": 0.99, "centre's_neighbours": [{"atoms": "B6–O5", "group": "O(Si), which leaves", "length_ang": 1.424, "bond_order": 0.83, "charge": -0.89, "hydrogen_bonds_accepted": 0}, {"atoms": "B6–O7", "group": "OH", "length_ang": 1.471, "bond_order": 0.74, "charge": -0.69, "hydrogen_bonds_accepted": 1, "angle_from_the_leaving_atom": 110}, {"atoms": "B6–O8", "group": "OH₂", "length_ang": 1.529, "bond_order": 0.63, "charge": -0.64, "hydrogen_bonds_accepted": 0, "angle_from_the_leaving_atom": 112}, {"atoms": "B6–F9", "group": "F", "length_ang": 1.407, "bond_order": 0.74, "charge": -0.51, "hydrogen_bonds_accepted": 0, "angle_from_the_leaving_atom": 111}]}, {"point": "saddle 3", "what": "Between the two ends of its descents, B6–O5 breaks, H18 moves from O8 to F10, H20 moves from F10 to O12 and H26 moves from O12 to O5.", "unstable_mode_per_cm": "203i", "that_mode_mostly_changes": ["O5–B6"], "free_energy_at_25_C_kJ_per_mol": {"ωB97M-V": 38.4, "PBE0-D3(BJ)": 44.0, "r²SCAN-D4": 35.9, "LC-ωPBE-D3(BJ)": 49.5, "ωB97M-V in C-PCM": 42.0}, "energy_without_thermal_terms_by_ωB97M-V_kJ_per_mol": -30.6, "centre": "B6", "centre's_charge": 1.01, "centre's_neighbours": [{"atoms": "B6–O5", "group": "OH(Si), which leaves", "length_ang": 1.972, "bond_order": 0.28, "charge": -0.83, "hydrogen_bonds_accepted": 0}, {"atoms": "B6–O7", "group": "OH", "length_ang": 1.376, "bond_order": 0.98, "charge": -0.76, "hydrogen_bonds_accepted": 0, "angle_from_the_leaving_atom": 102}, {"atoms": "B6–O8", "group": "OH", "length_ang": 1.405, "bond_order": 0.86, "charge": -0.71, "hydrogen_bonds_accepted": 1, "angle_from_the_leaving_atom": 101}, {"atoms": "B6–F9", "group": "F", "length_ang": 1.367, "bond_order": 0.8, "charge": -0.47, "hydrogen_bonds_accepted": 0, "angle_from_the_leaving_atom": 96}], "other_changing_bonds": [{"atoms": "O8–H18", "length_ang": 1.389, "bond_order": 0.26}, {"atoms": "F10–H18", "length_ang": 1.025, "bond_order": 0.54}]}, {"point": "the products' complex", "molecules": "SiH₄O₄ + BH₂O₂F₂⁻ + H₃O⁺ + 2 H₂O", "free_energy_at_25_C_kJ_per_mol": {"ωB97M-V": -2.4, "PBE0-D3(BJ)": -3.6, "r²SCAN-D4": -9.8, "LC-ωPBE-D3(BJ)": 0.6, "ωB97M-V in C-PCM": 2.0}, "energy_without_thermal_terms_by_ωB97M-V_kJ_per_mol": -77.5, "centre": "B6", "centre's_charge": 1.02, "centre's_neighbours": [{"atoms": "B6–O5", "group": "OH(Si), which leaves", "length_ang": 3.537, "bond_order": 0, "charge": -0.91, "hydrogen_bonds_accepted": 1}, {"atoms": "B6–O7", "group": "OH", "length_ang": 1.453, "bond_order": 0.79, "charge": -0.77, "hydrogen_bonds_accepted": 1}, {"atoms": "B6–O8", "group": "OH", "length_ang": 1.455, "bond_order": 0.77, "charge": -0.75, "hydrogen_bonds_accepted": 1}, {"atoms": "B6–F9", "group": "F", "length_ang": 1.449, "bond_order": 0.66, "charge": -0.5, "hydrogen_bonds_accepted": 1}, {"atoms": "B6–F10", "group": "F", "length_ang": 1.421, "bond_order": 0.72, "charge": -0.52, "hydrogen_bonds_accepted": 0}]}], "barrier": {"at_25_C_kJ_per_mol": {"ωB97M-V": 47.6, "PBE0-D3(BJ)": 47.3, "r²SCAN-D4": 38.5, "LC-ωPBE-D3(BJ)": 50.5, "ωB97M-V in C-PCM": 50.9}, "range_over_the_methods_kJ_per_mol": 12.4, "that_range_as_percent_of_ωB97M-V's_barrier": 26, "by_ωB97M-V_it_runs": "from the separate reactants to saddle 1", "its_parts_by_ωB97M-V_kJ_per_mol": {"energy_in_a_vacuum": -24.8, "the_continuum": 8.1, "zero_point_energy": 6.5, "thermal_enthalpy": -2.2, "minus_T_times_entropy": 60.0}, "the_same_rise_by_the_structures'_B3LYP-D4_kJ_per_mol": 40.1}, "rates": [{"celsius": 25, "barrier_by_ωB97M-V_kJ_per_mol": 47.6, "log10_of_the_rate_per_second_with_1_mol_per_L_of_etchant_with_its_parts_together": {"ωB97M-V": 4.5, "PBE0-D3(BJ)": 4.5, "r²SCAN-D4": 6.0, "LC-ωPBE-D3(BJ)": 3.9, "ωB97M-V in C-PCM": 3.9}}, {"celsius": 80, "barrier_by_ωB97M-V_kJ_per_mol": 58.8, "log10_of_the_rate_per_second_with_1_mol_per_L_of_etchant_with_its_parts_together": {"ωB97M-V": 4.2, "PBE0-D3(BJ)": 4.2, "r²SCAN-D4": 5.5, "LC-ωPBE-D3(BJ)": 3.7, "ωB97M-V in C-PCM": 3.7}}], "net_reaction": {"about": "That bond's reaction with the neutral reagent, between separate molecules in the continuum with no explicit water, each at 1 mol/L but for water, which is pure. Against eight measured equilibria, ωB97M-V's net reactions are 28 kJ/mol (109%) too favourable for the four in which HF replaces a borate's OH, and 6 (47%) off on average for the rest. Against the NBS tables (Wagman et al., J. Phys. Chem. Ref. Data 11, Suppl. 2, 1982), ωB97M-V in SMD hydrates a lone HF 14 kJ/mol (43%) too weakly, and a water 4 kJ/mol (16%) too strongly, which by itself makes the side with HF too high.", "smiles": "F + OB(O)O[Si](O)(O)O >> OB(O)F + O[Si](O)(O)O", "free_energy_at_25_C_kJ_per_mol": {"ωB97M-V": -24.8, "PBE0-D3(BJ)": -24.6, "r²SCAN-D4": -27.4, "LC-ωPBE-D3(BJ)": -23.5, "CCSD(T)": -23.3, "ωB97M-V in C-PCM": -20.8}, "energy_without_thermal_terms_by_ωB97M-V_kJ_per_mol": -15.8}, "other_saddles_or_held_points": {"about": "These are the structures' own B3LYP-D4 energies, with no thermal terms, above the reactants' complex. None is on the paths above.", "list": [{"between": ["intermediate 2", "an adduct"], "is_a_saddle": true, "energy_kJ_per_mol": 20.5, "changing_bonds_ang": ["O–H 1.14", "O–H 1.34", "F–H 1.05", "O–H 1.29"]}, {"between": ["an adduct", "an adduct"], "is_a_saddle": true, "energy_kJ_per_mol": 27.1, "changing_bonds_ang": ["O–H 1.36", "F–H 1.04", "O–H 0.97"]}, {"between": ["the products' complex", "an adduct"], "is_a_saddle": true, "energy_kJ_per_mol": 32.4, "changing_bonds_ang": ["O–B 1.97", "O–H 1.35", "F–H 1.04"]}, {"between": ["the products' complex", "intermediate 1"], "is_a_saddle": true, "energy_kJ_per_mol": 42.0, "changing_bonds_ang": ["O–B 1.92", "O–H 1.04", "F–H 1.04", "O–H 1.36", "O–H 1.51"]}, {"between": ["intermediate 2", "an adduct"], "is_a_saddle": true, "energy_kJ_per_mol": 42.5, "changing_bonds_ang": ["O–H 1.54", "O–H 1.79", "O–H 1.04"]}, {"between": ["the reactants' complex", "intermediate 2"], "is_a_saddle": true, "energy_kJ_per_mol": 43.1, "changing_bonds_ang": ["B–F 1.92", "F–H 1.20", "F–H 1.07", "O–H 1.16", "O–H 1.31"]}]}, "starts_in_the_search": 9476, "series": ["B–OSi(OH)₃, with OH or F on the centre, in which what changes is the number of F groups on the centre", "B(OH)₂ bound to a bridge, in which what changes is the group that leaves", "B(OH)₂–OSi(OH)₃ with each etchant"], "structures_ang": {"the separate cluster": ["O 2.422 1.452 0.560", "B 1.533 0.458 0.258", "O 1.956 -0.838 0.142", "O 0.203 0.745 0.060", "Si -1.135 -0.137 -0.262", "O -1.400 -1.011 1.094", "O -0.992 -1.056 -1.603", "O -2.360 0.864 -0.652", "H 2.009 2.328 0.617", "H 2.907 -0.954 0.293", "H -2.158 -1.614 1.121", "H -0.351 -1.783 -1.606", "H -2.633 1.546 -0.021"], "the reactants' complex": ["O -0.742 1.831 -1.036", "Si 0.700 1.779 -0.302", "O 1.298 3.278 -0.081", "O 1.700 0.882 -1.270", "O 0.615 1.054 1.136", "B 0.306 1.122 2.474", "O 0.945 2.062 3.241", "O -0.591 0.261 3.030", "F -2.396 -0.192 -0.651", "F -1.758 -1.350 1.215", "O 0.979 -1.614 -1.784", "O -1.343 -1.395 -2.791", "O 0.545 -2.574 0.533", "H -1.386 1.092 -0.903", "H 1.412 3.870 -0.840", "H 2.655 0.906 -1.095", "H 0.678 2.037 4.172", "H -1.017 -0.335 2.373", "H 0.044 -1.559 -2.231", "H -2.082 -0.780 0.302", "H 1.292 -0.670 -1.644", "H 0.833 -2.015 -0.838", "H -1.767 -2.248 -2.977", "H -1.849 -1.000 -2.040", "H 1.222 -2.287 1.167", "H -0.294 -2.156 0.839"], "saddle 1": ["O -0.678 3.231 1.015", "Si -0.701 1.830 0.169", "O 0.113 2.131 -1.229", "O -2.258 1.414 -0.074", "O 0.137 0.634 0.833", "B 0.434 -0.241 1.876", "O 1.338 -1.254 1.495", "O 0.529 0.195 3.195", "F -2.423 -1.273 0.061", "F -1.160 -1.217 1.966", "O 1.601 -1.659 -1.039", "O -0.769 -1.995 -1.937", "O 2.309 0.639 -1.899", "H -1.301 3.345 1.748", "H -0.172 2.855 -1.806", "H -2.455 0.452 -0.136", "H 1.624 -1.837 2.212", "H -0.052 0.942 3.395", "H 0.649 -1.826 -1.395", "H -1.810 -1.269 0.992", "H 1.906 -0.746 -1.412", "H 1.530 -1.558 -0.029", "H -0.959 -2.913 -2.186", "H -1.418 -1.772 -1.229", "H 2.453 0.664 -2.858", "H 1.536 1.230 -1.728"], "intermediate 1": ["O -0.015 -1.003 2.243", "Si -0.677 0.264 1.427", "O -2.091 -0.312 0.797", "O -1.039 1.532 2.389", "O 0.437 0.627 0.334", "B 0.526 1.456 -0.838", "O 1.214 2.722 -0.448", "O 1.282 0.719 -1.854", "F -0.773 1.793 -1.348", "F 0.530 3.609 1.651", "O 0.778 -1.761 -1.730", "O -1.784 -1.861 -1.486", "O 1.670 -2.483 0.586", "H 0.998 -0.749 -1.824", "H -2.792 0.328 0.602", "H -0.495 2.342 2.259", "H 0.839 3.248 0.707", "H -2.120 -2.758 -1.336", "H 1.091 -2.045 1.252", "H -0.242 -1.835 -1.658", "H 1.218 3.386 -1.154", "H 1.150 -2.070 -0.828", "H -1.976 -1.363 -0.657", "H 1.241 1.127 -2.732", "H -0.548 -1.479 2.898", "H 1.579 -3.435 0.748"], "saddle 2": ["O -0.338 -0.955 2.900", "Si -0.842 -0.108 1.604", "O 0.192 1.144 1.379", "O -2.360 0.375 1.970", "O -0.855 -1.079 0.278", "B -1.318 -0.664 -1.082", "O -0.063 -0.367 -1.853", "O -2.201 0.462 -1.051", "F 0.457 -3.147 0.321", "F -1.979 -1.775 -1.664", "O -0.566 2.766 -0.642", "O 2.759 0.307 0.693", "O 2.012 -1.379 -1.155", "H 0.607 -1.126 3.027", "H -0.026 1.803 0.669", "H -2.916 0.565 1.195", "H -0.191 -0.315 -2.813", "H -1.720 1.311 -1.050", "H 1.740 -2.186 -0.669", "H -0.112 -2.324 0.319", "H -0.939 3.631 -0.408", "H 0.108 2.951 -1.316", "H 1.899 0.701 0.971", "H 3.291 1.048 0.364", "H 0.997 -0.899 -1.536", "H 2.367 -0.738 -0.452"], "intermediate 2": ["O -0.240 -1.121 2.059", "Si -1.010 0.215 1.526", "O -2.060 -0.157 0.296", "O -1.967 0.796 2.715", "O 0.013 1.314 0.970", "B 1.103 1.675 0.128", "O 2.366 1.166 0.682", "O 0.948 1.093 -1.278", "F 1.165 3.070 -0.042", "F 2.385 -1.130 1.295", "O 1.413 -1.413 -1.357", "O -1.168 -2.246 -1.402", "O -1.528 1.326 -2.025", "H 1.155 0.079 -1.331", "H -2.973 -0.389 0.525", "H -1.610 0.868 3.613", "H 2.422 -0.104 1.029", "H -1.349 -3.094 -0.969", "H -1.743 0.840 -2.837", "H 0.503 -1.811 -1.359", "H 3.145 1.414 0.159", "H 1.777 -1.596 -0.471", "H -1.556 -1.569 -0.808", "H 0.012 1.221 -1.654", "H 0.705 -1.240 1.826", "H -1.907 0.793 -1.292"], "saddle 3": ["O -1.609 -1.593 -0.781", "Si -1.854 -0.025 -0.409", "O -3.237 0.481 -1.108", "O -1.930 0.253 1.195", "O -0.628 0.868 -1.071", "B 1.002 0.212 -1.966", "O 0.495 -0.651 -2.910", "O 1.749 -0.235 -0.864", "F 1.409 1.426 -2.445", "F 2.161 1.173 1.052", "O 0.728 -2.346 0.423", "O 0.187 2.989 0.249", "O 0.383 -0.510 2.436", "H -0.821 -2.028 -0.375", "H -4.079 0.077 -0.848", "H -1.139 0.000 1.736", "H 0.294 -1.536 -2.573", "H 2.012 0.597 0.217", "H 1.479 -1.117 -0.493", "H 0.919 2.544 0.720", "H 1.113 -3.223 0.574", "H 0.672 -1.898 1.299", "H -0.424 3.278 0.945", "H 0.444 -0.601 3.400", "H 1.062 0.147 2.184", "H -0.386 1.719 -0.587"], "the products' complex": ["O -0.780 2.211 -1.104", "Si -0.621 2.036 0.525", "O -1.923 1.212 1.050", "O -0.621 3.550 1.136", "O 0.762 1.246 0.892", "B -0.375 -2.066 1.391", "O 0.429 -1.070 2.080", "O 0.369 -2.683 0.303", "F -1.537 -1.457 0.777", "F -0.857 -3.034 2.313", "O 0.790 -1.376 -1.837", "O 2.375 0.541 -1.198", "O -1.333 -0.100 -2.526", "H -0.126 2.731 -1.597", "H -1.889 0.234 0.990", "H -0.392 3.679 2.069", "H 0.079 -0.877 2.962", "H -1.232 0.760 -2.056", "H 1.200 -3.075 0.608", "H 1.904 0.875 -0.395", "H 0.611 -1.905 -0.965", "H -0.081 -0.906 -2.109", "H 3.249 0.254 -0.892", "H -2.143 -0.496 -2.166", "H 1.465 -0.638 -1.607", "H 0.676 0.354 1.355"]}, "run_times": ["search by a learned potential (OrbMol-v2) plus a model of solvation (26 atoms): 652 s on 32 vCPUs (Intel Xeon).", "convergence of saddles, with the descents to their ends, by B3LYP-D4 in C-PCM water, in PySCF, 14 runs (26 atoms): 57 to 1,857 s each on 8 vCPUs (AMD EPYC, Intel Xeon).", "relaxation of the lowest candidates by B3LYP-D4 in C-PCM water, in PySCF, 6 runs (26 atoms): 200 to 545 s each on 8 vCPUs (AMD EPYC, Intel Xeon).", "vibrations by B3LYP-D4 in C-PCM water, in PySCF, 8 runs (13 to 26 atoms): 165 to 852 s each on 16 vCPUs (AMD EPYC, Intel Xeon).", "def2-TZVPD single points in PySCF, in four functionals in SMD water, and in ωB97M-V also in C-PCM and a vacuum, 20 runs (2 to 26 atoms): 11 to 1,276 s each on 4 vCPUs (AMD EPYC, Intel Xeon).", "search by a learned potential (OrbMol-v2) plus a model of solvation, 3 runs (13 atoms): 159 to 172 s each on 16 vCPUs (AMD EPYC).", "relaxation of the lowest candidates by B3LYP-D4 in C-PCM water, in PySCF, 6 runs (2 to 13 atoms): 12 to 233 s each on 4 vCPUs (AMD EPYC).", "vibrations by B3LYP-D4 in C-PCM water, in PySCF, 5 runs (2 to 13 atoms): 7 to 180 s each on 4 vCPUs (AMD EPYC).", "search by a learned potential (OrbMol-v2) plus a model of solvation, 3 runs (2 to 9 atoms): 11 to 208 s each on 4 vCPUs (AMD EPYC)."]}